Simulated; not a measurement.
{"formula": "Ba2MgGa2", "space_group": "C2/m", "property": "Bader charges", "method": {"name": "r²SCAN, with Bader's analysis of the density", "program": "our DFT code", "known_error": "In our tests on over 100 crystals, our DFT code's and VASP's mean charges of an element differed by 0.01 e in the median, and by about 0.3 e at most, in perchlorates, where our DFT code's match a calculation with all the electrons."}, "notes": ["Sites are numbered by element in the order of the structure's list, and are given only where an element's atoms differ by 0.05 e or more.", "A Bader charge is not an oxidation state: in a salt it's usually smaller, and in an alloy it also counts how the atoms share the space.", "Our own script averages the atoms' charges, and gives any maximum of the density on a bond between two like atoms of a non-metal or metalloid to those atoms.", "Electrons between the atoms, as in an electride, count as an atom's unless the density has a maximum there."], "structure": {"cell": {"a": 11.487, "b": 5.248, "c": 11.677, "beta": 115.58}, "sites": [["Ba", "4i", 0.0919, 0, 0.3811], ["Ba", "4i", 0.3121, 0, 0.8266], ["Mg", "4i", 0.3589, 0, 0.1374], ["Ga", "4i", 0.0778, 0, 0.9478], ["Ga", "4i", 0.4023, 0, 0.3983]], "relaxed_in": "r²SCAN", "starting_structure": "a calculated one from the Alexandria database"}, "values": {"mean_charges_e": {"Ba": 1.06, "Mg": 1.1, "Ga": -1.61}, "charges_of_unlike_sites_e": {"Ba1": 1.08, "Ba2": 1.03, "Ga1": -1.7, "Ga2": -1.51}, "mean_basin_volumes_Å3": {"Ba": 32.3, "Mg": 12.6, "Ga": 40.7}}, "ground_state": {"method": "r²SCAN", "program": "our DFT code", "energy_above_hull_meV_per_atom": 39, "magnetic_order": "none"}, "run_times": {"this_property": ["Our DFT code, r²SCAN single point with Bader charges (10 atoms, 288 k-points): 15 s on 16 vCPUs (AMD EPYC)."]}}